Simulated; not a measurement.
{"formula": "Cu2MoS4", "space_group": "P-42m", "property": "Seebeck coefficient against doping and temperature", "of": {"carriers": "electrons"}, "method": {"name": "Boltzmann equation at a constant relaxation time, on r²SCAN's bands with spin–orbit coupling and without rVV10", "program": "The DFT code and BoltzTraP2 26.3.1", "known_error": "In our only tests with gaps over 1 eV in r²SCAN, on three oxides and TiCoSb, whose gaps reach 2.2 eV, it fell short of all 14 measured coefficients, typically by a third."}, "notes": ["BoltzTraP2 interpolated the bands from 131 k-points that symmetry leaves distinct, and misses further points near the edges by about 1 meV.", "Each mass is that of one parabolic band with as many electrons and the same conductivity or Seebeck coefficient. Those are of the electrons alone, and count the undoped crystal's own among them.", "The values without an axis are for grains of all orientations side by side.", "While one sign of carrier conducts, the coefficient depends on how the relaxation time changes with energy, and not on its length. The second set of values has scattering in proportion to the density of states, which in doped crystals missed measurements by more, nearly always falling short, and sometimes had the wrong sign.", "Doping only moves the Fermi level in the static crystal's bands, which is crude at 10²¹ per cm³. Phonon drag and polarons are left out, and whether the crystal can be so doped or so heated isn't calculated.", "The remaining notes are on the crystal's structure and ground state.", "r²SCAN+rVV10 puts Cu's and Ag's filled d levels too high, so such a compound's gap is typically 0.6 to 1.1 eV too narrow, and can close."], "caution": "Some of these results are doubtful; see the notes after them.", "structure": {"cell": {"a": 5.36, "c": 5.166}, "sites": [["Cu", "2e", 0.5, 0, 0], ["Mo", "1a", 0, 0, 0], ["S", "4n", 0.2404, 0.2404, 0.2494]], "relaxed_in": "r²SCAN+rVV10", "starting_structure": "a calculated one from the Alexandria database"}, "values": {"net_doping_per_cm3": [1e+18, 1e+19, 1e+20, 1e+21], "seebeck_coefficient_microvolt_per_K": {"300 K": [-594, -397, -211, -88], "600 K": [-709, -511, -316, -145], "900 K": [-553, -565, -371, -183]}, "seebeck_coefficient_with_scattering_by_density_of_states_microvolt_per_K": {"300 K": [-526, -329, -142, -16], "600 K": [-622, -424, -230, -67], "900 K": [-490, -485, -291, -111]}, "seebeck_coefficient_by_axis_microvolt_per_K": {"a": {"300 K": [-595, -398, -212, -93], "600 K": [-711, -513, -319, -146], "900 K": [-493, -565, -372, -184]}, "c": {"300 K": [-594, -396, -209, -83], "600 K": [-706, -508, -313, -144], "900 K": [-628, -564, -370, -183]}}, "conductivity_over_relaxation_time_1e18_per_ohm_m_s": {"300 K": [0.022, 0.22, 2.1, 17], "600 K": [0.017, 0.17, 1.7, 14], "900 K": [0.017, 0.13, 1.3, 12]}, "conductivity_over_relaxation_time_by_axis_1e18_per_ohm_m_s": {"a": {"300 K": [0.017, 0.17, 1.6, 14], "600 K": [0.014, 0.14, 1.3, 11], "900 K": [0.014, 0.11, 1.0, 9.3]}, "c": {"300 K": [0.031, 0.31, 3.1, 23], "600 K": [0.024, 0.24, 2.4, 19], "900 K": [0.022, 0.19, 1.8, 16]}}, "undoped_seebeck_coefficient_microvolt_per_K": {"600 K": 110, "900 K": 127}, "undoped_seebeck_coefficient_with_scattering_by_density_of_states_microvolt_per_K": {"600 K": 117, "900 K": 118}, "undoped_seebeck_coefficient_by_axis_microvolt_per_K": {"a": {"600 K": 266, "900 K": 253}, "c": {"600 K": -137, "900 K": -98}}, "undoped_conductivity_over_relaxation_time_1e18_per_ohm_m_s": {"600 K": 0.00013, "900 K": 0.011}, "undoped_conductivity_over_relaxation_time_by_axis_1e18_per_ohm_m_s": {"a": {"600 K": 0.00012, "900 K": 0.01}, "c": {"600 K": 0.00016, "900 K": 0.012}}, "undoped_carriers_of_each_sign_per_cm3": {"600 K": 3600000000000000.0, "900 K": 3.5e+17}, "fermi_level_above_the_conduction_band_bottom_eV": {"300 K": [-0.11, -0.05, 0.02, 0.13], "600 K": [-0.29, -0.17, -0.05, 0.1], "900 K": [-0.5, -0.33, -0.15, 0.05]}, "conductivity_mass_in_electron_masses": {"300 K": [1.3, 1.3, 1.3, 1.7], "600 K": [1.6, 1.7, 1.7, 2.0], "900 K": [2.1, 2.1, 2.2, 2.4]}, "seebeck_mass_in_electron_masses": {"300 K": [2.2, 2.2, 2.3, 3.1], "600 K": [2.6, 2.7, 2.7, 2.9], "900 K": [2.7, 2.8, 2.8, 2.8]}, "highest_power_factor_over_relaxation_time_1e10_W_per_m_K2_s": {"300 K": 13, "600 K": 30, "900 K": 39}, "doping_at_that_power_factor_per_cm3": {"300 K": 8e+20, "600 K": 8e+20, "900 K": 1e+21}, "seebeck_coefficient_at_that_power_factor_microvolt_per_K": {"300 K": -97, "600 K": -158, "900 K": -183}, "with_a_coefficient_of_at_least_100_microvolt_per_K": {"highest_power_factor_over_relaxation_time_1e10_W_per_m_K2_s": {"300 K": 13}, "doping_at_that_power_factor_per_cm3": {"300 K": 7e+20}, "seebeck_coefficient_at_that_power_factor_microvolt_per_K": {"300 K": -100}}, "gap_of_these_bands_eV": 1.16}, "ground_state": {"method": "r²SCAN+rVV10", "program": "dft", "energy_above_hull_meV_per_atom": 75, "magnetic_order": "none"}, "notes_on_the_results": {"notes": ["The undoped crystal's own electrons and holes change the coefficient by 10 μV/K or more up to 10¹⁸ per cm³ at 900 K, and the second set's often at heavier doping and lower temperature too. Those values hang on the gap, and on giving electrons and holes the same relaxation time. r²SCAN usually makes a gap too narrow. HSE06 gives these bands a gap of 1.82 eV.", "The bands have a gap of 1.16 eV, against a gap of 1.17 eV without spin–orbit coupling.", "Within 0.3 eV of their bottom, the conduction bands have minima at X (2 valleys), at Γ (one valley, 0.10 eV higher), at Z (one valley, 0.12 eV higher) and at Γ (one valley, 0.20 eV higher). Valleys with a barrier of under 15 meV between them count as one.", "The undoped values hang on the gap, and the coefficient above all on the assumption that electrons and holes have the same relaxation time. At 600 K they hold only for a perfect crystal, since a real one's defects can outnumber so few carriers. At 600 K the coefficient can be tens of μV/K off, since the sums count no state over 18 kT from the Fermi level. At 300 K the gap is too wide for the sums to give them.", "The highest power factor is sought among the dopings of 10¹⁷ to 10²¹ per cm³ that give the coefficient the carriers' own sign, and leave the Fermi level within 0.5 eV of the gap. At 900 K it is still rising at one of those limits. At 300 K its coefficient is under 100 μV/K in size, so the carriers' own conduction of heat would leave a poor thermoelectric.", "The remaining notes are on the crystal's structure and ground state.", "Another structure of this formula, one built by analogy with a form of Cu₂WS₄, in space group I-42m, lies 7 meV per atom below the crystal."]}, "run_times": {"this_property": ["r²SCAN single point, 2 runs (7 atoms): 6 s (54 k-points) and 12 s (250 k-points) on 4 vCPUs (AMD EPYC).", "r²SCAN single point with band energies, 2 runs (7 atoms, 54 k-points): 8 s (bands at 62 k-points) and 10 s (bands at 24 k-points) on 4 vCPUs (AMD EPYC).", "r²SCAN+SOC single point with band energies, 2 runs (7 atoms, 54 k-points): 6 s (bands at 36 k-points) and 28 s (bands at 119 k-points) on 16 vCPUs.", "r²SCAN+SOC single point with band energies (7 atoms, 54 k-points, bands at 16 k-points): 16 s on 4 vCPUs (Intel Xeon).", "BoltzTraP2, band interpolation and Boltzmann transport (7 atoms, 14 bands, 131 irreducible k-points): 8 s on 4 vCPUs (AMD EPYC).", "BoltzTraP2, band interpolation and search for valleys (7 atoms, 14 bands, 131 irreducible k-points): 3 s on 4 vCPUs (AMD EPYC).", "Together these used 13 vCPU-minutes."]}}